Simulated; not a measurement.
{"formula": "Cs4CdBi2", "space_group": "R-3m", "property": "Bader charges", "method": {"name": "r²SCAN+rVV10, with Bader's analysis of the density", "program": "our DFT code", "known_error": "In our tests on over 100 crystals, our DFT code's and VASP's mean charges of an element differed by 0.01 e in the median, and by about 0.3 e at most, in perchlorates, where our DFT code's match a calculation with all the electrons."}, "notes": ["A Bader charge is not an oxidation state: in a salt it's usually smaller, and in an alloy it also counts how the atoms share the space.", "Our own script averages the atoms' charges, and gives any maximum of the density on a bond between two like atoms of a non-metal or metalloid to those atoms.", "The values leave out spin–orbit coupling.", "The remaining notes are on the crystal's structure and ground state.", "Without spin–orbit coupling, the gap in r²SCAN+rVV10 of a compound of Pb, Bi or Po can be far wider than the real one, as it is in PbTe and Bi₂Te₃.", "With spin–orbit coupling a gap in r²SCAN+rVV10 is usually too narrow, so it needn't be nearer the real one than the gap without."], "structure": {"cell": {"a": 6.586, "c": 31.517}, "sites": [["Cs", "6c", 0, 0, 0.2078], ["Cs", "6c", 0, 0, 0.3763], ["Cd", "3a", 0, 0, 0], ["Bi", "6c", 0, 0, 0.0865]], "relaxed_in": "r²SCAN+rVV10", "starting_structure": "a calculated one from the Open Quantum Materials Database"}, "values": {"mean_charges_e": {"Cs": 0.69, "Cd": -0.18, "Bi": -1.29}, "mean_basin_volumes_Å3": {"Cs": 47.6, "Cd": 40.4, "Bi": 70.0}}, "ground_state": {"method": "r²SCAN+rVV10", "program": "our DFT code", "energy_above_hull_meV_per_atom": 0, "magnetic_order": "none"}, "notes_on_the_results": {"notes": ["The basins leave out 6% of the cell, where the density is under 0.001 electrons per bohr³."]}, "run_times": {"this_property": ["Our DFT code, r²SCAN+rVV10 single point with Bader charges (7 atoms, 108 k-points): 27 s on 4 vCPUs (Intel Xeon)."]}}